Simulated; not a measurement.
{"material": "amorphous Hf₆₄La₃₆ oxynitride with 13% N", "family": "amorphous high-κ oxides", "design": {"base": "Hf", "second": "La", "second_percent": 36, "third": null, "third_percent": 0, "fourth": null, "fourth_percent": 0, "nitrogen": 13}, "nominal_atomic_percent": {"Hf": 23.63, "La": 13.29, "N": 8.2, "O": 54.88}, "method": "One cell of this glass, which learned potentials quenched from the melt and DFT then relaxed. One cell's values scatter about the glass's. Springs kept the hot anions from pairing. So fast a quench leaves more disorder than a real glass has, and the composition may really crystallise or unmix. VASP then calculated the cells in r²SCAN+rVV10 at one k-point, without spin. A cell counts as relaxed if no force is over 0.15 eV/Å. A learned potential proposes how the ions follow a strain or a field, and directions in which it slides are pinned. That can leave one cell's modulus a fifth too high. The moduli are Voigt's averages, an upper bound. Neighbours are counted within 1.32 times the cation's usual distance to its three nearest anions, and their means are over the cations. The mean bond length averages each kind of bond's median. The formation energy is from the elements' crystals and molecules, whose runs had their own cutoff and k-meshes, with no correction. The electrons' responses are plain r²SCAN's. The spectrum is of independent electrons on a finer mesh, with the empty bands raised by HSE06's shift. Tauc's line is fitted where α is 30,000 to 200,000 per cm, and no gap is given where it ends well below the cells' lowest transitions. The index is at 633 nm, from ε∞ in a finite field, with that spectrum's dispersion.", "check_against_measurements": {"summary": "Against measurements on dense films and bulk glasses of oxides and oxynitrides, this method's mean error, and its root-mean-square error in a change, were: density 1% low and 5% (45 cases); Young's modulus 18% low and 21% (29 cases); index 1% high and 3% (34 cases); dielectric constant κ 3% low and 37% (76 cases); Tauc gap 13% low and 23% (31 cases, and 1 with no value). Over amorphous materials of all sorts, they were 1% high and 2% for 50 bond lengths, and 1% high and 13% for 53 coordination numbers. No formation energy or thermal conductivity was compared.", "properties": {"density": {"bar": "met", "least_change_taken_as_resolved": "12%"}, "Young's modulus": {"bar": "missed, with an error in a change of 21% (23% among films), against a bar of 11% and 64% for predicting no change", "least_change_taken_as_resolved": "26%"}, "refractive index": {"bar": "missed, with an error in a change of 4.1% among films, against a bar of 3.5% and 19% for predicting no change", "least_change_taken_as_resolved": "7%"}, "dielectric constant κ": {"bar": "missed, with an error in a change of 37% (45% among films), against a bar of 15% and 90% for predicting no change", "least_change_taken_as_resolved": "57%"}, "Tauc gap": {"bar": "missed, with an error in a change of 23%, against a bar of 9% and 39% for predicting no change", "least_change_taken_as_resolved": "26%"}, "mean bond length": {"bar": "missed, with an error in a change of 2.7% among films, against a bar of 2% and 22% for predicting no change", "least_change_taken_as_resolved": "4%"}, "mean coordination number": {"bar": "missed, with an error in a change of 13% (15% among films), against a bar of 10% and 69% for predicting no change", "least_change_taken_as_resolved": "17%"}}}, "known_limit": "In the comparison with measurements, five of nine films with much La or Zr had a calculated κ of 1.6 to 1.8 times the measured one, though two of LaLuO₃ had a third too little. So a rise in κ that comes from adding either may not be real.", "atoms_in_the_cell": {"Hf": 24, "La": 13, "N": 9, "O": 54}, "density_g_per_cm3": 8.081, "youngs_modulus_gpa": 95.396, "mean_coordination": 6.108, "mean_bond_length_angstrom": 2.255, "formation_energy_ev_per_atom": -3.415, "static_dielectric_constant": 22.189, "refractive_index": 2.146, "tauc_gap_ev": 4.194, "bulk_modulus_gpa": 84.878, "shear_modulus_gpa": 36.336, "electronic_dielectric_constant": 4.428, "hse06_gap_between_levels_at_gamma_ev": 4.387, "failures": [], "structure_from_the_learned_potential": {"cubic_cell_side_angstrom": 11.34, "positions_angstrom": {"Hf": [[0.416, 7.957, 4.322], [6.079, 3.541, 10.762], [8.934, 5.025, 0.434], [6.871, 3.932, 3.115], [9.073, 2.617, 9.689], [4.962, 10.251, 5.08], [1.519, 4.558, 5.616], [5.442, 8.716, 8.494], [3.923, 5.368, 3.252], [7.526, 0.735, 4.017], [8.089, 0.99, 0.977], [0.801, 5.258, 2.326], [2.305, 9.188, 9.883], [8.208, 6.143, 8.737], [1.486, 2.056, 3.375], [2.076, 11.194, 7.392], [3.168, 7.664, 6.329], [4.056, 2.014, 5.207], [9.184, 7.002, 2.782], [10.468, 0.111, 8.754], [3.389, 3.257, 8.449], [0.135, 7.361, 11.246], [4.427, 2.543, 2.062], [2.866, 8.374, 2.315]], "La": [[5.402, 5.015, 6.259], [10.306, 1.761, 5.728], [8.409, 9.14, 10.63], [9.201, 5.22, 5.631], [11.083, 10.694, 2.182], [6.191, 8.023, 2.713], [11.304, 8.278, 7.792], [1.573, 1.4, 10.694], [3.357, 6.094, 10.807], [6.707, 0.849, 7.628], [0.231, 4.615, 9.066], [8.395, 9.078, 6.076], [4.947, 10.83, 0.064]], "N": [[1.969, 6.591, 3.206], [1.311, 7.303, 9.553], [7.18, 7.888, 8.907], [2.157, 2.684, 5.418], [4.864, 3.464, 3.969], [8.398, 5.04, 2.443], [2.824, 9.233, 7.65], [0.934, 10.579, 9.165], [9.028, 0.554, 2.628]], "O": [[1.553, 9.389, 3.417], [6.485, 1.799, 2.357], [4.843, 2.779, 6.988], [1.263, 7.026, 6.077], [2.769, 3.906, 2.224], [4.736, 4.372, 9.493], [4.71, 2.001, 0.1], [1.943, 8.324, 0.57], [10.699, 8.978, 5.653], [6.95, 2.355, 9.399], [11.101, 4.168, 6.48], [4.478, 9.536, 2.112], [0.462, 3.795, 3.696], [2.921, 1.291, 8.503], [1.386, 5.611, 0.407], [7.163, 10.614, 0.689], [3.4, 0.031, 5.779], [3.384, 5.647, 5.215], [3.422, 1.249, 3.231], [10.526, 6.172, 1.363], [10.736, 6.181, 4.025], [11.105, 2.085, 9.246], [6.663, 10.104, 3.956], [9.736, 6.568, 10.23], [5.956, 9.697, 6.663], [4.071, 8.444, 4.693], [9.421, 9.786, 8.359], [9.3, 0.592, 10.649], [4.245, 8.421, 10.149], [2.179, 3.582, 10.01], [4.657, 7.002, 7.424], [2.319, 4.631, 7.526], [0.245, 0.772, 4.107], [7.983, 2.982, 0.303], [9.553, 6.841, 7.302], [7.334, 5.197, 10.471], [4.245, 6.79, 1.78], [0.989, 1.375, 1.559], [5.548, 4.211, 1.381], [7.994, 7.717, 1.306], [5.919, 10.584, 9.227], [10.299, 3.822, 11.03], [8.126, 7.395, 4.448], [9.273, 4.25, 8.581], [10.601, 9.129, 0.071], [7.385, 5.371, 7.054], [5.795, 0.834, 5.254], [0.154, 0.281, 6.927], [7.907, 2.86, 4.563], [5.902, 5.76, 3.839], [8.477, 0.132, 5.668], [2.762, 10.77, 11.103], [8.977, 1.412, 7.943], [10.406, 8.594, 2.929]]}}, "structure_relaxed_by_dft": {"cubic_cell_side_angstrom": 11.331, "positions_angstrom": {"Hf": [[0.431, 7.913, 4.313], [6.068, 3.539, 10.753], [8.918, 5.021, 0.427], [6.883, 3.915, 3.128], [9.065, 2.631, 9.66], [4.939, 10.234, 5.025], [1.497, 4.56, 5.605], [5.414, 8.713, 8.468], [3.928, 5.353, 3.262], [7.518, 0.695, 4.005], [8.095, 1.009, 0.972], [0.796, 5.22, 2.336], [2.274, 9.198, 9.914], [8.193, 6.16, 8.749], [1.507, 2.04, 3.398], [2.068, 11.197, 7.378], [3.165, 7.645, 6.298], [4.068, 2.006, 5.218], [9.191, 6.985, 2.773], [10.451, 0.127, 8.736], [3.372, 3.258, 8.445], [0.124, 7.359, 11.282], [4.424, 2.534, 2.072], [2.885, 8.374, 2.35]], "La": [[5.385, 4.998, 6.281], [10.286, 1.769, 5.704], [8.412, 9.163, 10.605], [9.178, 5.23, 5.654], [11.113, 10.675, 2.201], [6.203, 7.986, 2.717], [11.322, 8.31, 7.77], [1.541, 1.431, 10.68], [3.354, 6.099, 10.784], [6.692, 0.849, 7.602], [0.221, 4.648, 9.035], [8.361, 9.057, 6.12], [4.935, 10.819, 0.048]], "N": [[1.962, 6.564, 3.216], [1.29, 7.293, 9.578], [7.161, 7.911, 8.91], [2.166, 2.674, 5.438], [4.875, 3.453, 3.962], [8.384, 5.042, 2.425], [2.786, 9.21, 7.623], [0.924, 10.583, 9.144], [9.037, 0.535, 2.613]], "O": [[1.593, 9.376, 3.501], [6.504, 1.795, 2.364], [4.858, 2.759, 7.005], [1.256, 6.991, 6.08], [2.76, 3.874, 2.26], [4.72, 4.377, 9.495], [4.721, 1.979, 0.111], [1.905, 8.366, 0.628], [10.644, 8.93, 5.603], [6.939, 2.343, 9.394], [11.077, 4.166, 6.481], [4.49, 9.538, 2.106], [0.466, 3.761, 3.73], [2.905, 1.3, 8.502], [1.418, 5.636, 0.444], [7.156, 10.639, 0.649], [3.423, 0.027, 5.807], [3.383, 5.644, 5.218], [3.449, 1.227, 3.256], [10.517, 6.113, 1.359], [10.727, 6.136, 4.011], [11.092, 2.112, 9.185], [6.667, 10.084, 3.942], [9.719, 6.573, 10.239], [5.906, 9.651, 6.627], [4.075, 8.408, 4.64], [9.408, 9.794, 8.321], [9.323, 0.617, 10.631], [4.212, 8.438, 10.136], [2.174, 3.611, 10.004], [4.631, 6.993, 7.428], [2.309, 4.628, 7.51], [0.249, 0.754, 4.103], [7.982, 2.997, 0.291], [9.553, 6.854, 7.333], [7.308, 5.202, 10.457], [4.242, 6.786, 1.799], [1.027, 1.354, 1.573], [5.537, 4.198, 1.381], [8.009, 7.723, 1.302], [5.878, 10.584, 9.187], [10.294, 3.819, 10.989], [8.134, 7.41, 4.423], [9.239, 4.267, 8.551], [10.611, 9.154, 0.013], [7.357, 5.421, 7.058], [5.795, 0.821, 5.225], [0.155, 0.285, 6.911], [7.925, 2.881, 4.588], [5.904, 5.743, 3.87], [8.466, 0.129, 5.662], [2.733, 10.789, 11.104], [8.962, 1.422, 7.917], [10.524, 8.498, 2.799]]}}, "run_times": ["melt and quench on the learned potential PET-MAD-S 1.6 (with VASP's single points, to correct its pressure), 6 runs (95 to 103 atoms): 8,740 to 11,144 s each on 4 vCPUs (AMD EPYC).", "r²SCAN+rVV10 relaxation in VASP, 6 runs (95 to 103 atoms): 764 to 3,774 s each on 16 vCPUs (AMD EPYC, Intel Xeon).", "r²SCAN response to a field in VASP, 4 runs (95 to 103 atoms): 1,584 to 3,438 s each on 16 vCPUs (AMD EPYC, Intel Xeon).", "r²SCAN+rVV10 force constants in VASP, 4 runs (95 to 103 atoms): 1,071 to 1,984 s each on 16 vCPUs (AMD EPYC).", "r²SCAN+rVV10 elastic constants in VASP, 6 runs (95 to 103 atoms): 1,232 to 4,653 s each on 16 vCPUs (AMD EPYC, Intel Xeon).", "HSE06 levels in VASP, 4 runs (95 to 103 atoms): 333 to 595 s each on 16 vCPUs (AMD EPYC, Intel Xeon).", "r²SCAN optical spectrum in VASP, 4 runs (95 to 103 atoms): 1,109 to 1,623 s each on 16 vCPUs (AMD EPYC)."]}